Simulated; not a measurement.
{"formula": "C12H8N4O", "space_group": "Fdd2", "property": "refractive index and optical absorption", "method": {"name": "r²SCAN+rVV10 by independent particles, moved to HSE06's gap, without excitons, local fields, phonons or spin–orbit coupling", "program": "dft", "known_error": "In our tests on three crystals of molecules or rare-gas atoms the refractive index was 6 to 9% too high, partly because their relaxed cells are denser than the measured ones."}, "notes": ["Local fields, which are strong in a molecule or a molecular ion, would lower the index most along its bonds, and can halve the birefringence, though they hardly changed a carbonate's.", "The onsets rest on HSE06's gap, which is too narrow in such crystals, and leave out excitons, which lower a real edge and so take back much of that error, or reverse it. In our two tests, that gap lay 0.3 and 0.4 eV above the measured edge of absorption.", "Coordinates of k are in the reciprocal axes of the conventional cell.", "The remaining notes are on the crystal's structure and ground state.", "In a crystal of molecules, the gap in r²SCAN+rVV10 was typically 35 to 45% narrower than by G₀W₀ in our tests."], "values": {"refractive_index_at_long_wavelengths": 1.78, "electronic_permittivity": 3.16, "refractive_index_at_589_nm": 1.83, "refractive_index_at_589_nm_by_polarisation": {"along a": 1.71, "along b": 1.8, "along c": 1.96}, "birefringence_at_long_wavelengths": 0.215, "birefringence_at_589_nm": 0.243, "abbe_number": 22, "onset_of_direct_absorption_at_1_per_μm_eV": 4.56, "onset_above_band_gap_eV": 0.05, "onset_of_direct_absorption_at_10_per_μm_eV": 4.62, "direct_absorption_at_589_nm_per_μm": 0, "efficiency_of_an_ideal_solar_cell_0.5_μm_thick_by_direct_absorption_percent": 0.0}, "structure": {"cell": {"a": 12.742, "b": 21.523, "c": 7.574}, "sites": [["C", "16b", 0.017, 0.1723, 0.007], ["C", "16b", 0.0322, 0.1308, 0.869], ["C", "16b", 0.0441, 0.4795, 0.8367], ["C", "16b", 0.0672, 0.2297, 1], ["C", "16b", 0.0968, 0.1481, 0.7299], ["C", "16b", 0.1072, 0.4567, 0.9848], ["H", "16b", -0.0051, 0.0857, 0.8682], ["H", "16b", 0.0323, 0.3393, 0.6187], ["H", "16b", 0.0575, 0.2632, 0.106], ["H", "16b", 0.1111, 0.1163, 0.6216], ["O", "8a", 0, 0, 0.0712], ["N", "16b", 0.0697, 0.4675, 0.6731], ["N", "16b", 0.1213, 0.4973, 0.1169]], "relaxed_in": "r²SCAN+rVV10", "starting_structure": "a measured one from the Crystallography Open Database"}, "ground_state": {"method": "r²SCAN+rVV10", "program": "dft", "energy_above_hull_meV_per_atom": 351, "magnetic_order": "none"}, "notes_on_the_results": {"notes": ["Every transition is moved up by 0.93 eV, which makes the least direct gap 4.55 eV, as in HSE06. The band gap in HSE06 is 4.51 eV, and without phonons nothing is absorbed between the two.", "The transition across r²SCAN+rVV10's least direct gap, at a point near k = (0.4, 0, 0), is weak: its Kane energy 2|p|²/m is 0.04 eV, as a mean over polarisations (0.01 along a, 0.00 along b and 0.11 along c). The first transition at that point whose mean Kane energy is 1 eV or more lies 0.83 eV higher. But absorption is strong just above that gap, so the transition across the least direct gap doesn't describe the edge.", "The polarisations' onsets lie close together: their spread, from where one reaches 1 per μm to where all do, is 0.06 eV.", "Up to 12 eV, the mean ε₂, smoothed by 0.1 eV, has peaks of 2.8 at 4.9 eV, 4.2 at 5.6 eV and 5.0 at 6.8 eV.", "The remaining notes are on the crystal's structure and ground state.", "Its volume ends 7% smaller than in the measured structure from which it began. The calculation leaves out thermal and zero-point expansion."]}, "run_times": {"this_property": ["HSE06 single point with band energies (50 atoms, 15 k-points, bands at 6 k-points): 38 s on 16 vCPUs (AMD EPYC).", "r²SCAN+rVV10 single point with independent-particle optics (50 atoms, 48 k-points, 24-point k-mesh for the optics, 206 bands, k·p interpolation between the k-points): 37 s on 16 vCPUs (AMD EPYC).", "r²SCAN+rVV10 single point with independent-particle optics (50 atoms, 48 k-points, 1 k-point for the optics, 77 empty bands): 36 s on 16 vCPUs (AMD EPYC).", "Together these used 30 vCPU-minutes."]}}